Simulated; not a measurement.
{"material": "monolayer arsenene on Pd(111)", "family": "contacts to monolayer semiconductors", "design": {"channel": "arsenene", "contact": "Pd", "face": null}, "system": "monolayer arsenene on Pd(111)", "channel": "arsenene", "contact": "Pd", "contact_structure": "fcc", "contact_face": "(111)", "method": "One unstrained sheet on a slab of the contact, relaxed in r²SCAN+rVV10 by our DFT code, with 0.1 eV of Gaussian smearing, from a structure that the learned potential PET-MAD had chosen and relaxed. The free sheet's HSE06 band edges, with spin–orbit shifts from r²SCAN in VASP, are placed by the electrostatic potential at the sheet's innermost atoms. The values are the cells' weighted mean.", "check_against_measurements": {"summary": "Against published spectra of 18 monolayers on clean conductors (such as those of Bruix et al.), hole barriers were 0.20 eV off (root mean square, and 0.64 at worst), and the change from one channel to another 0.13 eV off, while three monolayer transistors' electron barriers (Xing et al. and Liu et al.) were 0.16 to 0.63 eV under the calculated ones. The change from one contact to another is much less sure: in those spectra it was 0.23 eV off, no better than predicting no change (0.20), and in devices, mostly of thicker flakes that were calculated as one sheet, it was 0.34 eV off against 0.42, a gain that rests on one laboratory's series, with only 5 of 14 large calculated changes measured at half their size or more. One more measured contact gave no result, as its relaxation didn't settle. A later comparison, with one spectrum each of MoSSe, WSSe, PtTe₂, phosphorene, arsenene and PbI₂ (such as that of Sakano et al.), was worse: their hole barriers were 0.38 eV off (0.73 for phosphorene), and a change of channel 0.41 eV, against 0.73 for predicting none. Beyond those, only the dichalcogenides of Mo and W, PtSe₂, InSe and GaSe were compared. The other properties, the metallic compounds and most of the other contacts weren't.", "properties": {"electron barrier": {"bar": "missed, with an error of 0.23 eV in a change of contact in spectra, against 0.20 for predicting no change, though it met the bar in devices and, over all the spectra, for a change of channel", "least_change_taken_as_resolved": "0.45 eV"}, "hole barrier": {"bar": "missed, with an error of 0.23 eV in a change of contact in spectra, against 0.20 for predicting no change, though it met the bar in devices and, over all the spectra, for a change of channel", "least_change_taken_as_resolved": "0.45 eV"}}, "failed": {"a barrier's change between two contacts, against spectra": "an error in a change of 0.23 eV, against a bar of 0.40 and 0.20 for predicting no change, though it beat that against devices"}}, "limits": "This is an ideal, clean and static contact to an undoped sheet, unlike a metal that is evaporated straight onto one. The free sheet's edges are moved rigidly, which leaves out the contact's screening of the gap and the mixing of their states. Barriers read from transistors can be far lower. Only pure Fe, Co and Ni have spin, and no charge density wave is looked for. The sheet can shift one thin slab's work function by up to about 0.3 eV.", "caution": "Some of these results are doubtful; see the notes after them.", "definitions": "The electron barrier is the sheet's conduction edge less the Fermi level, and the hole barrier the Fermi level less its valence edge. The spacing is between the two facing planes of atoms. The work of separation parts the two without letting either relax.", "free_sheet": {"structure": "buckled honeycomb", "lattice_A": [3.559, 3.559], "ionisation_energy_eV": 5.683, "electron_affinity_eV": 3.578}, "values": {"electron_barrier_eV": 1.005, "hole_barrier_eV": 1.1, "work_function_of_slab_underside_eV": 5.361, "vacuum_level_change_on_adding_sheet_eV": -0.61, "rigid_work_of_separation_J_per_m2": 2.025, "spacing_between_outer_planes_A": 2.165}, "cells": [{"contact_thickness": "4 planes", "contact_strains": [-0.0115, -0.0115], "area_A2": 76.8, "weight": 0.5, "values": {"electron_barrier_eV": 1.005, "hole_barrier_eV": 1.1, "work_function_of_slab_underside_eV": 5.368, "vacuum_level_change_on_adding_sheet_eV": -0.614, "rigid_work_of_separation_J_per_m2": 2.011, "spacing_between_outer_planes_A": 2.162}, "largest_force_eV_per_A": 0.019, "structure_from_learned_potential": {"cell_A": [[-1.78, 9.248, 0.0], [-7.119, -6.165, 0.0], [0.0, 0.0, 24.56]], "symbols": ["As", "As", "As", "As", "As", "As", "As", "As", "As", "As", "As", "As", "As", "As", "Pd", "Pd", "Pd", "Pd", "Pd", "Pd", "Pd", "Pd", "Pd", "Pd", "Pd", "Pd", "Pd", "Pd", "Pd", "Pd", "Pd", "Pd", "Pd", "Pd", "Pd", "Pd", "Pd", "Pd", "Pd", "Pd", "Pd", "Pd", "Pd", "Pd", "Pd", "Pd", "Pd", "Pd", "Pd", "Pd", "Pd", "Pd", "Pd", "Pd", "Pd", "Pd", "Pd", "Pd", "Pd", "Pd", "Pd", "Pd"], "positions_A": [[-9.247, 0.493, 16.185], [-7.381, 1.56, 17.375], [-10.936, 3.6, 16.003], [-9.198, 4.618, 17.47], [-7.438, 3.632, 16.0], [-5.68, 4.601, 17.56], [-9.217, 6.637, 16.0], [-7.459, 7.725, 17.38], [-3.855, 3.649, 16.185], [-2.04, 4.599, 17.554], [-5.597, 6.646, 16.189], [-3.859, 7.751, 17.558], [-7.415, 9.759, 15.894], [-5.64, 10.749, 17.38], [-0.003, -0.005, 13.932], [-0.888, 4.622, 13.877], [-1.786, 2.06, 13.936], [-2.669, -0.509, 13.874], [-3.558, -3.065, 13.884], [-2.656, 6.673, 13.88], [-3.573, 4.105, 13.882], [-4.457, 1.55, 13.89], [-5.329, -1.025, 13.89], [-6.223, -3.594, 13.935], [-6.233, 3.598, 13.877], [-7.123, 1.019, 13.892], [-7.415, 2.569, 11.588], [-6.526, -2.055, 11.588], [-0.297, 1.541, 11.588], [-1.186, -1.028, 11.588], [-3.856, 5.651, 11.588], [-1.186, 6.165, 11.588], [-2.076, 3.596, 11.588], [-2.966, 1.028, 11.588], [-3.856, -1.541, 11.588], [-4.746, -4.11, 11.588], [-4.746, 3.082, 11.588], [-5.636, 0.514, 11.588], [-5.932, 2.055, 9.301], [-5.042, -2.569, 9.301], [-7.712, 4.11, 9.301], [-1.483, 7.706, 9.301], [-2.373, 5.138, 9.301], [-6.822, -0.514, 9.301], [-0.593, 3.082, 9.301], [-1.483, 0.514, 9.301], [-2.373, -2.055, 9.301], [-5.042, 4.624, 9.301], [-3.263, 2.569, 9.301], [-4.153, 0.0, 9.301], [-4.449, 1.541, 7.0], [-5.339, 6.165, 7.0], [-6.229, 3.596, 7.0], [-7.119, 1.028, 7.0], [-0.89, 4.624, 7.0], [-5.339, -1.028, 7.0], [-6.229, -3.596, 7.0], [0.0, 0.0, 7.0], [-2.67, 6.679, 7.0], [-3.559, 4.11, 7.0], [-1.78, 2.055, 7.0], [-2.67, -0.514, 7.0]]}, "structure_after_dft": {"cell_A": [[-1.78, 9.248, 0.0], [-7.119, -6.165, 0.0], [0.0, 0.0, 24.56]], "symbols": ["As", "As", "As", "As", "As", "As", "As", "As", "As", "As", "As", "As", "As", "As", "Pd", "Pd", "Pd", "Pd", "Pd", "Pd", "Pd", "Pd", "Pd", "Pd", "Pd", "Pd", "Pd", "Pd", "Pd", "Pd", "Pd", "Pd", "Pd", "Pd", "Pd", "Pd", "Pd", "Pd", "Pd", "Pd", "Pd", "Pd", "Pd", "Pd", "Pd", "Pd", "Pd", "Pd", "Pd", "Pd", "Pd", "Pd", "Pd", "Pd", "Pd", "Pd", "Pd", "Pd", "Pd", "Pd", "Pd", "Pd"], "positions_A": [[-9.22, 0.492, 16.192], [-7.36, 1.584, 17.381], [-10.931, 3.608, 15.976], [-9.198, 4.624, 17.456], [-7.453, 3.63, 15.975], [-5.695, 4.605, 17.532], [-9.211, 6.632, 15.975], [-7.485, 7.734, 17.38], [-3.866, 3.625, 16.191], [-2.037, 4.583, 17.534], [-5.61, 6.669, 16.191], [-3.846, 7.762, 17.534], [-7.418, 9.761, 15.877], [-5.63, 10.717, 17.38], [-0.002, -0.011, 13.936], [-0.887, 4.62, 13.864], [-1.788, 2.06, 13.938], [-2.669, -0.51, 13.865], [-3.551, -3.071, 13.877], [-2.664, 6.664, 13.877], [-3.575, 4.112, 13.877], [-4.462, 1.554, 13.89], [-5.322, -1.024, 13.89], [-6.22, -3.593, 13.938], [-6.234, 3.595, 13.865], [-7.125, 1.01, 13.889], [-7.415, 2.569, 11.579], [-6.526, -2.055, 11.579], [-0.297, 1.541, 11.579], [-1.186, -1.028, 11.579], [-3.856, 5.651, 11.579], [-1.186, 6.165, 11.579], [-2.076, 3.596, 11.579], [-2.966, 1.028, 11.579], [-3.856, -1.541, 11.579], [-4.746, -4.11, 11.579], [-4.746, 3.082, 11.579], [-5.636, 0.514, 11.579], [-5.932, 2.055, 9.305], [-5.042, -2.569, 9.305], [-7.712, 4.11, 9.305], [-1.483, 7.706, 9.305], [-2.373, 5.138, 9.305], [-6.822, -0.514, 9.305], [-0.593, 3.082, 9.305], [-1.483, 0.514, 9.305], [-2.373, -2.055, 9.305], [-5.042, 4.624, 9.305], [-3.263, 2.569, 9.305], [-4.153, 0.0, 9.305], [-4.449, 1.541, 7.022], [-5.339, 6.165, 7.022], [-6.229, 3.596, 7.022], [-7.119, 1.028, 7.022], [-0.89, 4.624, 7.022], [-5.339, -1.028, 7.022], [-6.229, -3.596, 7.022], [0.0, 0.0, 7.022], [-2.67, 6.679, 7.022], [-3.559, 4.11, 7.022], [-1.78, 2.055, 7.022], [-2.67, -0.514, 7.022]]}}, {"contact_thickness": "5 planes", "contact_strains": [-0.0115, -0.0115], "area_A2": 76.8, "weight": 0.5, "values": {"electron_barrier_eV": 1.005, "hole_barrier_eV": 1.1, "work_function_of_slab_underside_eV": 5.354, "vacuum_level_change_on_adding_sheet_eV": -0.606, "rigid_work_of_separation_J_per_m2": 2.039, "spacing_between_outer_planes_A": 2.168}, "largest_force_eV_per_A": 0.024, "structure_from_learned_potential": {"cell_A": [[-1.78, 9.248, 0.0], [-7.119, -6.165, 0.0], [0.0, 0.0, 26.845]], "symbols": ["As", "As", "As", "As", "As", "As", "As", "As", "As", "As", "As", "As", "As", "As", "Pd", "Pd", "Pd", "Pd", "Pd", "Pd", "Pd", "Pd", "Pd", "Pd", "Pd", "Pd", "Pd", "Pd", "Pd", "Pd", "Pd", "Pd", "Pd", "Pd", "Pd", "Pd", "Pd", "Pd", "Pd", "Pd", "Pd", "Pd", "Pd", "Pd", "Pd", "Pd", "Pd", "Pd", "Pd", "Pd", "Pd", "Pd", "Pd", "Pd", "Pd", "Pd", "Pd", "Pd", "Pd", "Pd", "Pd", "Pd", "Pd", "Pd", "Pd", "Pd", "Pd", "Pd", "Pd", "Pd", "Pd", "Pd", "Pd", "Pd"], "positions_A": [[-8.324, 1.069, 18.285], [-6.568, 2.041, 19.845], [-10.106, 4.075, 18.285], [-8.346, 5.164, 19.662], [-6.486, 4.083, 18.471], [-4.746, 5.185, 19.84], [-8.302, 7.198, 18.176], [-6.527, 8.182, 19.666], [-3.014, 4.095, 18.47], [-1.147, 5.162, 19.66], [-4.705, 7.2, 18.286], [-2.967, 8.22, 19.752], [-6.523, 10.332, 18.473], [-4.708, 11.285, 19.839], [0.005, 0.002, 16.222], [-0.895, 4.616, 16.176], [-1.778, 2.053, 16.16], [-2.676, -0.509, 16.221], [-3.559, -3.079, 16.159], [-2.673, 6.674, 16.218], [-3.547, 4.103, 16.165], [-4.463, 1.535, 16.169], [-5.346, -1.019, 16.174], [-6.22, -3.594, 16.174], [-6.228, 3.612, 16.167], [-7.123, 1.028, 16.16], [-7.415, 2.569, 13.87], [-6.526, -2.055, 13.87], [-0.297, 1.541, 13.87], [-1.186, -1.028, 13.87], [-3.856, 5.651, 13.87], [-1.186, 6.165, 13.87], [-2.076, 3.596, 13.87], [-2.966, 1.028, 13.87], [-3.856, -1.541, 13.87], [-4.746, -4.11, 13.87], [-4.746, 3.082, 13.87], [-5.636, 0.514, 13.87], [-5.932, 2.055, 11.58], [-5.042, -2.569, 11.58], [-7.712, 4.11, 11.58], [-1.483, 7.706, 11.58], [-2.373, 5.138, 11.58], [-6.822, -0.514, 11.58], [-0.593, 3.082, 11.58], [-1.483, 0.514, 11.58], [-2.373, -2.055, 11.58], [-5.042, 4.624, 11.58], [-3.263, 2.569, 11.58], [-4.153, 0.0, 11.58], [-4.449, 1.541, 9.302], [-5.339, 6.165, 9.302], [-6.229, 3.596, 9.302], [-7.119, 1.028, 9.302], [-0.89, 4.624, 9.302], [-5.339, -1.028, 9.302], [-6.229, -3.596, 9.302], [0.0, 0.0, 9.302], [-2.67, 6.679, 9.302], [-3.559, 4.11, 9.302], [-1.78, 2.055, 9.302], [-2.67, -0.514, 9.302], [-2.966, 1.028, 7.0], [-3.856, 5.651, 7.0], [-4.746, 3.082, 7.0], [-5.636, 0.514, 7.0], [-6.526, -2.055, 7.0], [-3.856, -1.541, 7.0], [-6.526, 5.138, 7.0], [-7.415, 2.569, 7.0], [-1.186, 6.165, 7.0], [-2.076, 3.596, 7.0], [-0.297, 1.541, 7.0], [-1.186, -1.028, 7.0]]}, "structure_after_dft": {"cell_A": [[-1.78, 9.248, 0.0], [-7.119, -6.165, 0.0], [0.0, 0.0, 26.845]], "symbols": ["As", "As", "As", "As", "As", "As", "As", "As", "As", "As", "As", "As", "As", "As", "Pd", "Pd", "Pd", "Pd", "Pd", "Pd", "Pd", "Pd", "Pd", "Pd", "Pd", "Pd", "Pd", "Pd", "Pd", "Pd", "Pd", "Pd", "Pd", "Pd", "Pd", "Pd", "Pd", "Pd", "Pd", "Pd", "Pd", "Pd", "Pd", "Pd", "Pd", "Pd", "Pd", "Pd", "Pd", "Pd", "Pd", "Pd", "Pd", "Pd", "Pd", "Pd", "Pd", "Pd", "Pd", "Pd", "Pd", "Pd", "Pd", "Pd", "Pd", "Pd", "Pd", "Pd", "Pd", "Pd", "Pd", "Pd", "Pd", "Pd"], "positions_A": [[-8.343, 1.065, 18.26], [-6.582, 2.04, 19.814], [-10.097, 4.065, 18.262], [-8.371, 5.168, 19.666], [-6.498, 4.104, 18.472], [-4.734, 5.196, 19.815], [-8.306, 7.196, 18.165], [-6.517, 8.154, 19.666], [-2.988, 4.094, 18.473], [-1.13, 5.185, 19.668], [-4.699, 7.21, 18.261], [-2.967, 8.224, 19.744], [-6.532, 10.308, 18.473], [-4.705, 11.268, 19.815], [0.008, 0.006, 16.217], [-0.894, 4.603, 16.171], [-1.774, 2.046, 16.142], [-2.679, -0.509, 16.215], [-3.555, -3.073, 16.142], [-2.669, 6.669, 16.216], [-3.548, 4.095, 16.153], [-4.468, 1.539, 16.152], [-5.356, -1.014, 16.17], [-6.21, -3.589, 16.171], [-6.222, 3.614, 16.152], [-7.129, 1.027, 16.142], [-7.415, 2.569, 13.858], [-6.526, -2.055, 13.858], [-0.297, 1.541, 13.858], [-1.186, -1.028, 13.858], [-3.856, 5.651, 13.858], [-1.186, 6.165, 13.858], [-2.076, 3.596, 13.858], [-2.966, 1.028, 13.858], [-3.856, -1.541, 13.858], [-4.746, -4.11, 13.858], [-4.746, 3.082, 13.858], [-5.636, 0.514, 13.858], [-5.932, 2.055, 11.578], [-5.042, -2.569, 11.578], [-7.712, 4.11, 11.578], [-1.483, 7.706, 11.578], [-2.373, 5.138, 11.578], [-6.822, -0.514, 11.578], [-0.593, 3.082, 11.578], [-1.483, 0.514, 11.578], [-2.373, -2.055, 11.578], [-5.042, 4.624, 11.578], [-3.263, 2.569, 11.578], [-4.153, 0.0, 11.578], [-4.449, 1.541, 9.31], [-5.339, 6.165, 9.31], [-6.229, 3.596, 9.31], [-7.119, 1.028, 9.31], [-0.89, 4.624, 9.31], [-5.339, -1.028, 9.31], [-6.229, -3.596, 9.31], [0.0, 0.0, 9.31], [-2.67, 6.679, 9.31], [-3.559, 4.11, 9.31], [-1.78, 2.055, 9.31], [-2.67, -0.514, 9.31], [-2.966, 1.028, 7.03], [-3.856, 5.651, 7.03], [-4.746, 3.082, 7.03], [-5.636, 0.514, 7.03], [-6.526, -2.055, 7.03], [-3.856, -1.541, 7.03], [-6.526, 5.138, 7.03], [-7.415, 2.569, 7.03], [-1.186, 6.165, 7.03], [-2.076, 3.596, 7.03], [-0.297, 1.541, 7.03], [-1.186, -1.028, 7.03]]}}], "notes_on_the_results": {"notes": ["the sheet is bound by over 2 J/m², so mixed states probably fill its gap, and the barriers only say where the free sheet's edges would lie"]}, "run_times": ["starting structure from the learned potential PET-MAD, 2 runs (62 to 74 atoms): 40 to 61 s each on 16 vCPUs (AMD EPYC).", "r²SCAN+rVV10 relaxation in our DFT code, 2 runs (62 to 74 atoms): 143 to 289 s each on 16 vCPUs (AMD EPYC).", "r²SCAN+rVV10 single point in our DFT code (62 atoms): 187 s on 16 vCPUs (AMD EPYC).", "r²SCAN+rVV10 single points on the whole and its two parts in our DFT code, 2 runs (62 to 74 atoms): 80 to 171 s each on 16 vCPUs (AMD EPYC).", "r²SCAN+rVV10 single point in our DFT code (74 atoms): 329 s on 60 vCPUs (Intel Xeon)."]}